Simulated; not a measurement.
{"step": "HCl* → Cl* + H*", "covered_by": "F*, 24 in the cell, or 15.2 a nm²", "face": "MnP-type RhSi(011)", "about": "Part of a network of reactions for the thermal atomic layer deposition of RhSi on itself. The slab was cut from the crystal at rev-vdW-DF2's lattice (a = 5.570, b = 3.107, c = 6.393 Å), and is 7.0 Å thick, with its lowest 50% of atoms held and Si outermost. In rev-vdW-DF2 it had the lowest surface energy of 38 endings of 9 low-index faces that aren't polar, each in its smallest cell, at chemical potentials midway between those of the film's equilibria with its two neighbouring solids. In rev-vdW-DF2's tests of this slab with Cl, CO and an adatom, a finer k-mesh than the energies' moved an energy of adsorption by up to 0.02 eV (1.2%), and more held layers by 0.05 eV (3.8%), where the percentages are of those energies' mean size. The film is taken to be this form of the crystal, though it may grow in another, or be amorphous.", "method": "Plane-wave PAW DFT in our DFT code. rev-vdW-DF2 made the structures and vibrations, from starts that learned potentials proposed, and r²SCAN+rVV10, optB88-vdW and RPBE are single points on those structures. optB88-vdW is close kin to rev-vdW-DF2, so their agreement shows little. RPBE has no dispersion, so it binds large fragments too weakly, to the slab and to each other. A star marks what is adsorbed. Energies are electronic, with no zero-point energy unless they say so. PET-MAD ran with D3 dispersion. The slab is Rh48Si48, with its lowest 48 atoms held, in a cell of 1.58 nm² by 22.5 Å, with a dipole correction. Its k-mesh is 2×2 shifted for structures and 2×2 shifted for energies, which are extrapolated from a Gaussian smearing of 0.2 eV. Each energy had a search for lower electronic states. rev-vdW-DF2's also tested for a magnet, and the other methods have spin only where it found one. In a bond or a structure the slab's atoms are marked (s) and the layer's (l), and z is from the slab's highest atom under the layer alone. Atoms count as bonded within 1.22 times the sum of their covalent radii plus 0.1 Å, and hollows of different stacking aren't told apart. Wavenumbers are with the slab held still, so by the reduced mass the stretch of a bond to one of its atoms is too low, by up to about half where that atom is much the lighter. The layer is held still too, so the stretch of a heavy atom's bond to one of its light atoms can be several times too low. The layer's copies are spectators, and whatever the equation names is added to them. Every structure has that same count, which stay whole on the slab but are arranged anew, and its energy is taken against the layer alone, as its own search arranged it, which needn't be the lowest way. What is added can squeeze the spectators into the rest of a small cell, which can cost more than on a wide face at this coverage. Only a metal atom that is added, bare or in a complex, may bond to spectators, and not if one of its ligands is their like. Any other bond to one counts as another species, and so as another step. Whether such a layer would form, or last at a process's temperature, isn't tested here. Each reactant and product is at its lowest found, in a cell of its own with the whole layer.", "the_layer_alone_in_rev-vdW-DF2": {"copies_by_their_bonds": {"F to 1 Si": 16, "F to 1 Rh and 1 Si": 4, "F to 2 Rh and 1 Si": 4}, "copies_under_a_slab_atom": 4, "it_rebuilds_the_face": "It moves atoms of the slab by up to about 1.7 Å."}, "search": "The learned potential PET-MAD began 18 scans and 40 guesses with the bonds half made, tried tops in 96 further arrangements of the spectators, and refined the lowest. DFT tried 2 of its lowest paths, and a lower one may exist. Moves between sites, of the spectators too, are taken to be faster than the step.", "known_errors": ["Against 15 barriers of small molecules on Ru, Rh, Ir and NiAl, derived from measurements (three are those of functionals that match molecular beams, one of them RPBE), the mean absolute error was 0.41 eV (46% of the mean size) in rev-vdW-DF2, 0.50 (55%) in r²SCAN+rVV10, 0.35 (39%) in optB88-vdW and 0.16 (18%) in RPBE. On average rev-vdW-DF2 put the 7 from the gas 0.56 eV (77%) too low, the 5 splittings on the surface 0.29 eV (31%) too low and the 3 recombinations 0.28 eV (22%) too high. In rev-vdW-DF2, 29 differences between them of over 0.2 eV (0.87 on average) were 58% off, and 86% had the right sign. So rev-vdW-DF2 missed our pass mark (0.2 eV and 25%, with differences under 50% off and 85% right in sign). RPBE met it. Trends between faces are barely tested. No measured case had a halogen, a precursor or a large ligand, or was on Mo or a silicide.", "That check is of clean faces. Among spectators only two values were checked, water's binding among O on Ru and CO's barrier to burning among O on Rh (with 0.44 of a layer, against the measured 0.5), and the mean absolute error was 0.18 eV (20% of the mean size) in rev-vdW-DF2, 0.33 (37%) in r²SCAN+rVV10, 0.18 (21%) in optB88-vdW and 0.27 (30%) in RPBE. These are too few for a pass.", "A lower arrangement may exist. A fragment that is no step's reactant has seldom had such a start.", "Of 161 random states and tops on covered faces, a search twice as long from another seed found one lower by over 0.1 eV for 29 (18%), by 1.12 eV at most, and only a higher one for 25. It found one for 1 of the 2 that had none.", "In 14 random cases with no spin in the narrower cells, VASP's r²SCAN+rVV10 gave the saddles' heights over their two ends within 0.008 eV of this program's on average (1.0% of their mean size), and 0.04 eV at worst."], "outcome": "On the lowest proposed path DFT couldn't converge this step's saddle, so the barrier is only an estimate, which may be too high or too low. The top is no stationary point: DFT relaxed it with its reacting coordinates held where PET-MAD's path was highest, and with springs on any other bond within the adsorbate that was about to part. ", "top_above_the_free_molecule_eV": {"clean": {"rev-vdW-DF2": -0.25, "r²SCAN+rVV10": -0.26, "optB88-vdW": -0.25, "RPBE": 0.14}}, "top_above_the_products_eV": {"clean": {"rev-vdW-DF2": 1.39, "r²SCAN+rVV10": 1.57, "optB88-vdW": 1.49, "RPBE": 1.46}}, "in_rev-vdW-DF2": {"apart": {"Cl*": "Cl to 2 Rh", "H*": "H to 2 Rh"}, "at_the_top": {"bonds_to_the_slab_Å": {"Cl1–Rh(s)": [2.5], "H2–Rh(s)": [1.79]}, "own_bonds_Å": {"Cl1–H2": 1.5}, "bader_charge_e": -0.04, "bader_charges_e": {"Cl1": -0.24, "H2": 0.21}, "work_function_eV": {"the_layer_alone": 6.98, "with_it": 6.99}, "wavenumbers_cm-1": "77i 105 145 366 649 1196", "to_the_nearest_spectators_Å": ["H2–F(l) 2.94", "H2–F(l) 2.98", "Cl1–F(l) 3.05"], "structure_Å": "Cl1 0.00 0.00 -0.03; H2 1.08 0.94 -0.47; Rh(s) -0.61 -0.92 -2.28; Rh(s) 1.01 1.74 -2.07; F(l) 1.61 3.63 0.58; F(l) 3.67 2.35 -0.07; F(l) 3.01 -0.48 0.06"}}, "notes": ["HCl* has no energy on this layer, as no calculation of it there had given one."], "doubts": ["Some of these results are doubtful; see the notes after them."], "notes_on_the_results": {"doubts": ["Cl*, with the layer, moves an atom of the slab by about 2.23 Å, so it doesn't simply lie on the face as that was cut.", "In rev-vdW-DF2 1 of 3 starts of Cl* didn't stay as they were. The lowest of those moved an atom of the surface by 3.7 Å, 0.27 eV below the given state, which may be short-lived.", "H*, with the layer, moves an atom of the slab by about 2.23 Å, so it doesn't simply lie on the face as that was cut.", "In rev-vdW-DF2 1 of 2 starts of H* didn't stay as they were. The lowest of those moved an atom of the surface by 2.3 Å, 0.17 eV above the given state.", "The top, with the layer, moves an atom of the slab by about 2.25 Å, so it doesn't simply lie on the face as that was cut.", "The layer itself may not last. In rev-vdW-DF2 a structure of it in which one of the slab's atoms left its site lay 2.40 eV lower, and was set aside."]}, "run_times": ["a search for a fragment's layers with the learned potential PET-MAD (128 atoms): 7,575 s on 16 vCPUs (AMD EPYC).", "anneals by molecular dynamics, and relaxations with a learned potential, and not DFT (120 atoms): 134 s on one shared H100.", "relaxations with a learned potential, and not DFT (120 atoms): 4 s on one shared H100.", "rev-vdW-DF2 relaxation of a slab in our DFT code, 5 runs (120 atoms): 156 to 795 s each on 16 vCPUs (AMD EPYC).", "rev-vdW-DF2 single point on a slab in our DFT code, with a search for lower electronic states, 5 runs (120 to 122 atoms): 37 to 447 s each on 16 vCPUs (AMD EPYC, Intel Xeon).", "a search for a fragment's poses with the learned potential PET-MAD (98 atoms): 160 s on 16 vCPUs (AMD EPYC).", "a search for a step's saddles with the learned potential PET-MAD, 2 runs (98 to 122 atoms): 715 to 4,333 s each on 16 vCPUs (AMD EPYC, Intel Xeon).", "a search for a fragment's poses among spectators with the learned potential PET-MAD (122 atoms): 2,167 s on 16 vCPUs (AMD EPYC).", "rev-vdW-DF2 search for a saddle and its ends in our DFT code, with the learned potential PET-MAD choosing the steps (122 atoms): 3,088 s on 16 vCPUs (Intel Xeon).", "r²SCAN+rVV10 single point on a slab in our DFT code, with a search for lower electronic states, 3 runs (120 to 122 atoms): 168 to 229 s each on 16 vCPUs (AMD EPYC, Intel Xeon).", "optB88-vdW single point on a slab in our DFT code, with a search for lower electronic states, 3 runs (120 to 122 atoms): 33 to 62 s each on 16 vCPUs (AMD EPYC).", "RPBE single point on a slab in our DFT code, with a search for lower electronic states, 3 runs (120 to 122 atoms): 27 to 44 s each on 16 vCPUs (AMD EPYC, Intel Xeon).", "rev-vdW-DF2 force constants of an adsorbate by finite differences in our DFT code (122 atoms): 327 s on 16 vCPUs (Intel Xeon)."]}